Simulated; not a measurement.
{"formula": "Ca2RhPd3Ga4", "space_group": "P-4m2", "property": "relaxed structure and formation energy", "method": {"name": "r²SCAN", "program": "dft", "known_error": "On alloys and other crystals with few anions or none in our tests, it missed measured formation enthalpies by 0.05 eV per atom and volumes by 1.5% on average. Its competing phases and elements may have used any of our builds. Put on one zero, their energies agreed within 0.13 meV per atom in nine of ten, but about one magnetic run in fifty ended in another state."}, "notes": ["A learned potential took the relaxation's first steps, and DFT finished it. No distortion of lower symmetry was looked for, except any that an order of spins or orbitals brings, so the crystal may be unstable against one.", "The hull is built from a list of measured and predicted phases of these elements, in the same method. Most of those were relaxed by a learned potential and then loosely by DFT, which in a few left the potential's cell as it was.", "In our tests the cohesive energies of 22 transition metals missed by 0.4 eV per atom on average, and a compound carries its elements' errors in proportion.", "The states at the Fermi level are averaged over about 0.1 eV.", "A label such as Pd1 counts that element's sites, in the structure's order.", "Our list of phases has no other structure of this formula, so none was compared."], "structure": {"cell": {"a": 4.232, "c": 10.353}, "sites": [["Ca", "2g", 0, 0.5, 0.2451], ["Rh", "1a", 0, 0, 0], ["Pd", "1b", 0.5, 0.5, 0], ["Pd", "2g", 0, 0.5, 0.6353], ["Ga", "1c", 0.5, 0.5, 0.5], ["Ga", "1d", 0, 0, 0.5], ["Ga", "2g", 0, 0.5, 0.8752]], "relaxed_in": "r²SCAN", "before_relaxation": {"source": "a calculated one from the Alexandria database", "space_group": "P-4m2", "cell": {"a": 4.259, "c": 10.514}, "sites": [["Ca", "2g", 0, 0.5, 0.2423], ["Rh", "1a", 0, 0, 0], ["Pd", "1b", 0.5, 0.5, 0], ["Pd", "2g", 0, 0.5, 0.6362], ["Ga", "1c", 0.5, 0.5, 0.5], ["Ga", "1d", 0, 0, 0.5], ["Ga", "2g", 0, 0.5, 0.8745]]}}, "values": {"formation_energy_eV_per_atom": -0.771, "energy_above_hull_meV_per_atom": 7, "cohesive_energy_eV_per_atom": 4.1, "band_gap_eV": 0.0, "states_at_fermi_level_per_eV_per_atom": 0.38, "unenhanced_sommerfeld_coefficient_mJ_per_K2_per_mol_of_atoms": 0.89, "density_g_per_cm3": 7.0, "volume_Å3_per_atom": 18.54, "magnetic_order": "none", "dimensions_of_bonding": 3, "is_polar": false, "nearest_neighbours_Å": {"Pd–Ga": 2.48, "Rh–Ga": 2.48, "Ca–Pd": 3.24}, "neighbours": {"Ca": "6 Pd (4 at 3.24 and 2 at 3.30 Å), 8 Ga (4 at 3.24 and 4 at 3.38 Å) and 2 Rh at 3.30 Å", "Rh": "4 Ga at 2.48 Å, 4 Pd at 2.99 Å and 4 Ca at 3.30 Å [distorted cuboctahedron]", "Pd1": "4 Ga at 2.48 Å, 4 Rh at 2.99 Å and 4 Ca at 3.30 Å [distorted cuboctahedron]", "Pd2": "5 Ga (1 at 2.48 and 4 at 2.54 Å) and 4 Ca at 3.24 Å", "Ga1 and Ga2": "4 Pd at 2.54 Å, 4 Ga at 2.99 Å and 4 Ca at 3.38 Å [distorted cuboctahedron]", "Ga3": "2 Rh at 2.48 Å, 3 Pd at 2.48 Å and 4 Ca at 3.24 Å"}, "lowest_mixture_of_other_formulas": [{"formula": "CaPd3Ga2", "space_group": "Imma", "share_of_atoms": 0.6, "formation_energy_eV_per_atom": -0.818, "structure_is_from": "our own calculations"}, {"formula": "CaRhGa2", "space_group": "Pnma", "share_of_atoms": 0.4, "formation_energy_eV_per_atom": -0.718, "structure_is_from": "OQMD"}], "energy_above_that_mixture_meV_per_atom": 7}, "notes_on_the_results": {"notes": ["The formation energy is relative to fcc Ca, fcc Rh, fcc Pd (ferromagnetic in r²SCAN, unlike the real metal; the moments lower that metal by about 10 meV per Pd atom) and α-Ga.", "No lower state came from starting with parallel spins."]}, "run_times": {"relaxation_and_ground_state": ["The learned potential PET-MAD, first guess at the structure, which DFT may not use (10 atoms): 13 s on 4 vCPUs (Intel Xeon).", "r²SCAN single point, 5 runs (10 atoms): from 10 s (196 k-points, light settings) to 19 s (486 k-points) on 4 vCPUs (AMD EPYC), summing to 79 s.", "r²SCAN relaxation (10 atoms, 196 k-points, 5 steps): 31 s on 4 vCPUs (AMD EPYC).", "r²SCAN single point with band energies (10 atoms, 256 k-points, bands at 126 k-points): 17 s on 16 vCPUs (AMD EPYC).", "Together these used 13 vCPU-minutes."]}}